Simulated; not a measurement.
{"formula": "Ti6AlSi", "space_group": "P-6m2", "property": "surface energy and work function", "of": {"face": "(1 0 -1 1)", "terminations": ["TiSi, with TiAl at 0.59 Å beneath it as cut", "2 Ti, with 2 Ti at 0.53 Å and TiAl at 1.63 Å beneath it as cut"]}, "method": {"name": "r²SCAN on a slab", "program": "dft", "known_error": "In our r²SCAN tests, work functions were 0.2 eV too low on average and up to 0.7 (37 faces of 16 crystals), and five elements' mean surface energies within 21% of measurement; compounds' are untested."}, "notes": ["The surface stress is rough: in our test on one face of a metal, it went from 0.8 to 1.9 N/m with the mesh and the thickness.", "The slab's two sides differ, so its energy and stress are their means, and any pair of numbers is in the order of the terminations.", "The slab is bare and stoichiometric. A learned potential (PET-OMat) chose its cut and starting positions, from which r²SCAN relaxed it, with its middle held. A reconstruction may have been missed, and no other thickness was tried."], "values": {"mean_surface_energy_J_per_m2": 2.27, "work_function_eV": [3.89, 3.73], "mean_tensile_surface_stress_averaged_over_directions_N_per_m": 1.9, "outer_atoms_move_out_from_slab_middle_A": [{"Ti": -0.08, "Si": -0.23}, {"Ti": -0.16}]}, "structure": {"cell": {"a": 5.685, "c": 4.571}, "sites": [["Ti", "3j", 0.494, 0.506, 0], ["Ti", "3k", 0.8366, 0.1634, 0.5], ["Al", "1a", 0, 0, 0], ["Si", "1d", "1/3", "2/3", 0.5]], "relaxed_in": "r²SCAN", "starting_structure": "a calculated one from the Alexandria database", "slab": {"atoms": 32, "thickness_A": 13.4, "surface_cell": {"a": 5.68, "b": 7.29, "gamma": 67.1}}}, "ground_state": {"method": "r²SCAN", "program": "dft", "energy_above_hull_meV_per_atom": 34, "magnetic_order": "none"}, "notes_on_the_results": {"notes": ["The cut breaks 26.2 Ti–Ti (2.79 to 2.95 Å), 13.1 Ti–Al (2.80 to 2.84 Å) and 13.1 Ti–Si (2.78 to 2.84 Å) bonds per nm², for the two new faces together.", "Another cut of this face gives 2.25 J/m², as the mean of its two sides."]}, "run_times": {"this_property": ["The learned potential PET-OMat, first guess at the structure, which DFT may not use (8 atoms): 8 s on 4 vCPUs (AMD EPYC).", "The learned potential PET-OMat, screening and relaxations of candidate slabs, 3 runs (at most 112 atoms): from 46 s (1 face) to 3.3 min (12 faces) on 16 vCPUs (AMD EPYC), summing to 4.9 min.", "r²SCAN relaxation in a fixed cell, 5 runs (cell with vacuum): from 23 s to 66 s (both of those: 24 atoms, 56 k-points, 5 steps) on 16 vCPUs, summing to 4.2 min.", "r²SCAN single point, 5 runs (cell with vacuum): from 25 s (24 atoms, 100 k-points) to 74 s (32 atoms, 100 k-points) on 16 vCPUs, summing to 3.6 min.", "r²SCAN single point, 3 runs (8 atoms): from 32 s (1,500 k-points) to 2.0 min (1,680 k-points) on 4 vCPUs (Intel Xeon), summing to 3.9 min.", "Together these used 3.7 vCPU-hours.", "These runs were for 5 cuts of its faces together."]}}